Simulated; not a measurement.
{"subject": "Diffusion of Si along the coincidence interface of Mo(110) with two sheets of graphene", "series": ["Solutes and the host's own atoms diffusing along the coincidence interface of Mo(110) with two sheets of graphene, in which the moving element changes", "Diffusion of Si along interfaces of Mo (bcc), in which the liner or cap changes"], "method": "Plane-wave PAW r²SCAN+rVV10, at a cutoff of 450 eV, with no spin–orbit coupling, zero-point energy, tunnelling or entropy. The periodic cell has 184 sites and one defect, 10.4 Å from its images. Its size is fixed, as are the atoms at its second interface, 13.3 Å away through the Mo and 5.9 Å on the other side. The sheets were kept from sliding as a whole. The perfect crystal's cell has 128 sites, and meshes that are about as dense. A learned potential proposed the defect's forms and the hops between them, some of several atoms at once, from 4.5 Å into the Mo, where heights are negative, to 1.0 Å beyond the interface. The guest wasn't tried on the sites of the C or inside that, where it may lie lower. An optimiser of ours then relaxed on r²SCAN+rVV10's forces the forms that might be lowest, and the forms and saddles of the lowest routes, aiming at 0.03 eV/Å, on 4 k-points and with a Gaussian smearing of 0.25 eV. Those runs had no spin. It passed by those of the host's hops that the potential, corrected by the case's DFT results, put about 0.3 eV or more under their route's top. For some lesser hop it found only a path that stays under the route's top, and no saddle. Hops in which atoms pass from site to site in a ring round the cell were left out. Each relaxed hop was traced from end to end, in steps that move no atom by more than about 1 Å, so a short one may have no points but its ends and its top. No frequencies were calculated. Each energy is a single point on 28 k-points, with a search for lower electronic states, extrapolated from a smearing of 0.15 eV. There the program solves a few k-points and interpolates to the rest, and the search's trials take a coarser mesh. The other methods are such single points on r²SCAN+rVV10's deciding structures, on 28 k-points, scaled to their own volume of Mo: rev-vdW-DF2 (390 eV, lengths × 1.0015) and RPBE+D4 (390 eV, lengths × 0.9959). Lengths, charges and moments are r²SCAN+rVV10's. A route is a chain of hops that carries Si on without end, at least partly along the named direction, and its migration barrier is its highest point over that defect's lowest form. A guest and its vacancy or extra atom travel together, within about half the cell's width, so routes on which they part are left out. Each activation energy counts from the lowest state in its own cell, so where the interface binds the mover it can have a higher one than the crystal and still carry more. An activation energy adds the cost of forming that defect from the lowest state of Si in the same cell, with the host's atoms taken from or given to the perfect crystal.", "known_errors": "In random cases without a gap, a second search, twice as hard and on another potential, changed the easiest direction's value by 0.03 eV on average (2% of the mean value), and by over 0.1 eV in 4 of 32, and the other direction's by 0.02 eV on average (1% of the mean value), and by over 0.1 eV in 3 of 32. In tests, mostly of metals' grain boundaries, a new search in a cell of about twice the area changed the easiest direction's value by 0.15 eV on average (8% of the mean value), and by over 0.1 eV in 7 of 12, and the other direction's by 0.13 eV on average (6% of the mean value), and by over 0.1 eV in 3 of 11. One ordered boundary or interface at 0 K isn't a real one, which is more disordered and has many routes.", "lab_check": "This sort missed its lab check, of activation energies along wires' interfaces. Differences between liners or caps were off by 0.39 eV, or 128% of their measured size. Real liners and caps are often amorphous, and ours are crystals.", "clean_interface": {"method": "r²SCAN+rVV10", "surface_cells_of_wire_and_partner": [16, 22], "angle_between_their_shortest_lattice_vectors_deg": 6.2, "wire_strain_percent": 0, "partner_principal_strains_percent": [-0.1, -2.6], "wire_thickness_A": 13.3, "partner_thickness_A": 5.9, "wire_atoms_in_a_full_layer": 16, "wire_atoms_added_at_the_interface": 0, "wires_outer_layers": [{"atoms": 16, "spacing_from_the_partners_first_layer_A": 2.43}], "pairs_across_the_interface": {"Mo-C": {"shortest_A": 2.25, "within_2.76_A": {"pairs_per_nm2": 33.1, "mean_A": 2.51}}}, "work_of_separation_J_m2": 0.99, "work_of_parting_one_layer_within_the_wire_J_m2": 6.68, "found_by": "learned potentials' searches over translations and the number of the wire's atoms, with the lowest forms relaxed in r²SCAN+rVV10. The orientation and termination were chosen, and the interface was kept sharp."}, "doubts": ["Some of these results are doubtful; see the notes after them."], "in_the_perfect_crystal": [{"defect": "Si on a site", "searched": {"PET-MAD": {"starts": 5, "forms": 1}, "r²SCAN+rVV10": {"forms": 1}}, "forms": [{"form": "A", "Si": {"neighbours_A": {"Mo": [2.73, 2.73, 2.73, 2.73, 2.73, 2.73, 2.73, 2.73, 3.1, 3.11, 3.11, 3.11, 3.11, 3.11]}, "next_atom_beyond_those_A": 4.45, "Voronoi_volume_A3": 15.5, "from_the_nearest_Mo_site_A": 0.0, "Bader_charge_e": -0.55}, "over_the_lowest_form_eV": {"r²SCAN+rVV10": 0.0}}], "lowest_form_over_the_lowest_state_of_Si_here_eV": {"r²SCAN+rVV10": 0.0, "rev-vdW-DF2": 0.0, "RPBE+D4": 0.0}}, {"defect": "Si in place of Mo, with one Mo vacancy", "searched": {"PET-MAD": {"starts": 25, "forms": 7, "paths": 15}, "r²SCAN+rVV10": {"forms": 2, "paths": 2}}, "forms": [{"form": "A", "Si": {"neighbours_A": {"Mo": [2.69, 2.69, 2.69, 2.75, 2.75, 2.75, 2.83, 3.01, 3.01, 3.01, 3.18, 3.18, 3.18]}, "next_atom_beyond_those_A": 4.34, "Voronoi_volume_A3": 17.0, "from_the_nearest_Mo_site_A": 0.12, "Bader_charge_e": -0.54}, "emptiest_Mo_site_before_it_was_emptied": {"neighbours_A": {"Mo": [2.72, 2.72, 2.72, 2.72, 2.72, 2.72, 2.72, 2.72, 3.14, 3.14, 3.14, 3.14, 3.14, 3.14]}, "next_atom_beyond_those_A": 4.45, "Voronoi_volume_A3": 15.5}, "nearest_atom_to_that_site_now_A": 2.61, "Si_to_that_A": 2.61, "over_the_lowest_form_eV": {"r²SCAN+rVV10": 0.0}}, {"form": "B", "Si": {"neighbours_A": {"Mo": [2.71, 2.71, 2.71, 2.71, 2.73, 2.73, 2.73, 2.73, 3.09, 3.09, 3.1, 3.1, 3.12]}, "next_atom_beyond_those_A": 4.41, "Voronoi_volume_A3": 15.7, "from_the_nearest_Mo_site_A": 0.01, "Bader_charge_e": -0.62}, "emptiest_Mo_site_before_it_was_emptied": {"neighbours_A": {"Mo": [2.72, 2.72, 2.72, 2.72, 2.72, 2.72, 2.72, 2.72, 3.14, 3.14, 3.14, 3.14, 3.14, 3.14]}, "next_atom_beyond_those_A": 4.45, "Voronoi_volume_A3": 15.5}, "nearest_atom_to_that_site_now_A": 2.7, "Si_to_that_A": 3.13, "over_the_lowest_form_eV": {"r²SCAN+rVV10": 0.19}}], "lowest_form_over_the_lowest_state_of_Si_here_eV": {"r²SCAN+rVV10": 3.02, "rev-vdW-DF2": 2.69, "RPBE+D4": 3.26}, "main_hops": [{"hop": 1, "between_forms": ["A", "A"], "atoms_that_move_A": [["Si", 2.49]], "Si_at_the_top": {"neighbours_A": {"Mo": [2.6, 2.61, 2.61, 2.61, 2.61, 2.61]}, "next_atom_beyond_those_A": 3.4, "Voronoi_volume_A3": 18.8, "Bader_charge_e": -0.36}, "top_over_its_two_ends_eV": {"r²SCAN+rVV10": [0.6, 0.6]}, "top_over_the_lowest_form_eV": {"r²SCAN+rVV10": 0.6}}, {"hop": 2, "between_forms": ["A", "B"], "atoms_that_move_A": [["Mo", 2.65]], "Mo_at_the_top": {"neighbours_A": {"Mo": [2.62, 2.62, 2.69, 2.71, 2.71], "Si": [2.66]}, "next_atom_beyond_those_A": 3.19, "Voronoi_volume_A3": 19.0, "Bader_charge_e": 0.17}, "top_over_its_two_ends_eV": {"r²SCAN+rVV10": [1.37, 1.18]}, "top_over_the_lowest_form_eV": {"r²SCAN+rVV10": 1.37}}], "lowest_route_in_any_direction": {"hops_in_a_repeat": 5, "repeat_A": 2.72, "highest_hop": 2, "migration_barrier_eV": {"r²SCAN+rVV10": 1.37, "rev-vdW-DF2": 1.22, "RPBE+D4": 1.14}}}, {"defect": "Si as an interstitial, or on a site beside an interstitial Mo atom", "not_calculated": "The learned potential put this defect's forms, and any routes that it found, over 1 eV above another's."}], "at_the_interface": [{"defect": "Si on a site", "searched": {"PET-MAD": {"starts": 48, "forms": 32}, "r²SCAN+rVV10": {"forms": 2}}, "forms": [{"form": "A", "Si": {"height_A": -1.38, "neighbours_A": {"Mo": [2.6, 2.6, 2.69, 2.69, 2.71, 2.72, 2.95, 2.96, 3.1, 3.13]}, "next_atom_beyond_those_A": 3.34, "Voronoi_volume_A3": 16.7, "from_the_nearest_Mo_site_A": 0.13, "Bader_charge_e": -0.51}, "over_the_lowest_form_eV": {"r²SCAN+rVV10": 0.0}}, {"form": "B", "Si": {"height_A": -1.39, "neighbours_A": {"Mo": [2.58, 2.6, 2.7, 2.71, 2.71, 2.73, 2.93, 2.96, 3.08, 3.12]}, "next_atom_beyond_those_A": 3.27, "Voronoi_volume_A3": 16.6, "from_the_nearest_Mo_site_A": 0.16, "Bader_charge_e": -0.51}, "over_the_lowest_form_eV": {"r²SCAN+rVV10": 0.01}}], "lowest_form_over_the_lowest_state_of_Si_here_eV": {"r²SCAN+rVV10": 0.0, "rev-vdW-DF2": 0.0, "RPBE+D4": 0.0}}, {"defect": "Si in place of Mo, with one Mo vacancy", "searched": {"PET-MAD": {"starts": 352, "forms": 297, "paths": 595}, "r²SCAN+rVV10": {"forms": 88, "paths": 11, "further_tops_looked_at": 16}}, "forms": [{"form": "A", "Si": {"height_A": -1.49, "neighbours_A": {"Mo": [2.51, 2.55, 2.59, 2.66, 2.7, 2.75, 2.85, 2.93, 3.04], "C": [3.14]}, "next_atom_beyond_those_A": 3.17, "Voronoi_volume_A3": 15.8, "from_the_nearest_Mo_site_A": 0.35, "Bader_charge_e": -0.49}, "emptiest_Mo_site_before_it_was_emptied": {"height_A": -1.25, "neighbours_A": {"Mo": [2.63, 2.63, 2.7, 2.7, 2.71, 2.75]}, "next_atom_beyond_those_A": 3.08, "Voronoi_volume_A3": 16.6}, "nearest_atom_to_that_site_now_A": 2.42, "Si_to_that_A": 3.21, "host_atoms_well_off_their_sites": 3, "over_the_lowest_form_eV": {"r²SCAN+rVV10": 0.0}}, {"form": "B", "Si": {"height_A": -1.51, "neighbours_A": {"Mo": [2.5, 2.54, 2.6, 2.67, 2.7, 2.72, 2.87, 2.91, 3.04], "C": [3.08]}, "next_atom_beyond_those_A": 3.17, "Voronoi_volume_A3": 15.7, "from_the_nearest_Mo_site_A": 0.34, "Bader_charge_e": -0.49}, "emptiest_Mo_site_before_it_was_emptied": {"height_A": -1.25, "neighbours_A": {"Mo": [2.63, 2.63, 2.7, 2.7, 2.71, 2.75]}, "next_atom_beyond_those_A": 3.08, "Voronoi_volume_A3": 16.6}, "nearest_atom_to_that_site_now_A": 2.41, "Si_to_that_A": 3.18, "host_atoms_well_off_their_sites": 3, "over_the_lowest_form_eV": {"r²SCAN+rVV10": 0.07}}, {"form": "C", "Si": {"height_A": -1.43, "neighbours_A": {"Mo": [2.53, 2.59, 2.68, 2.69, 2.7, 2.87, 2.93, 3.0]}, "next_atom_beyond_those_A": 3.22, "Voronoi_volume_A3": 18.3, "from_the_nearest_Mo_site_A": 0.22, "Bader_charge_e": -0.5}, "emptiest_Mo_site_before_it_was_emptied": {"height_A": -1.25, "neighbours_A": {"Mo": [2.63, 2.63, 2.7, 2.7, 2.71, 2.75]}, "next_atom_beyond_those_A": 3.08, "Voronoi_volume_A3": 16.6}, "nearest_atom_to_that_site_now_A": 2.57, "Si_to_that_A": 2.78, "over_the_lowest_form_eV": {"r²SCAN+rVV10": 0.09}}, {"form": "D", "Si": {"height_A": -3.25, "neighbours_A": {"Mo": [2.7, 2.7, 2.71, 2.73, 2.76, 2.81, 2.82, 2.89, 3.07, 3.07, 3.17, 3.21, 3.22]}, "next_atom_beyond_those_A": 4.3, "Voronoi_volume_A3": 17.2, "from_the_nearest_Mo_site_A": 0.12, "Bader_charge_e": -0.55}, "emptiest_Mo_site_before_it_was_emptied": {"height_A": -1.16, "neighbours_A": {"C": [2.43, 2.63, 2.93, 2.95], "Mo": [2.69, 2.7, 2.71, 2.71, 2.72, 2.74, 3.12, 3.12, 3.15, 3.16]}, "next_atom_beyond_those_A": 3.2, "Voronoi_volume_A3": 15.4}, "nearest_atom_to_that_site_now_A": 2.6, "Si_to_that_A": 2.63, "over_the_lowest_form_eV": {"r²SCAN+rVV10": 1.25}}], "lowest_form_over_the_lowest_state_of_Si_here_eV": {"r²SCAN+rVV10": 1.03, "rev-vdW-DF2": 1.0, "RPBE+D4": 1.55}, "main_hops": [{"hop": 1, "between_forms": ["one that isn't listed", "one that isn't listed"], "atoms_that_move_A": [["Mo", 2.67]], "Mo_at_the_top": {"height_A": -1.78, "neighbours_A": {"Mo": [2.56, 2.63, 2.72, 2.72, 2.82, 2.88, 2.99], "Si": [2.72]}, "next_atom_beyond_those_A": 3.37, "Voronoi_volume_A3": 18.7, "Bader_charge_e": 0.16}, "top_over_the_lowest_form_eV": {"r²SCAN+rVV10": 2.36}}, {"hop": 2, "between_forms": ["D", "A"], "atoms_that_move_A": [["Mo", 2.87], ["Si", 2.41]], "Si_at_the_top": {"height_A": -1.59, "neighbours_A": {"Mo": [2.54, 2.66, 2.68, 2.68, 2.74, 2.77, 2.79, 2.83]}, "next_atom_beyond_those_A": 3.25, "Voronoi_volume_A3": 17.3, "Bader_charge_e": -0.52}, "top_over_its_two_ends_eV": {"r²SCAN+rVV10": [1.11, 2.36]}, "top_over_the_lowest_form_eV": {"r²SCAN+rVV10": 2.36}}], "lowest_route_along_[-111]": {"hops_in_a_repeat": 20, "repeat_A": {"[-111]": 9.98, "[1-12]": 5.13}, "highest_hop": 2, "migration_barrier_eV": {"r²SCAN+rVV10": 2.36, "rev-vdW-DF2": 2.07, "RPBE+D4": 1.94}}, "lowest_route_along_[1-12]": {"hops_in_a_repeat": 20, "repeat_A": {"[-111]": 9.98, "[1-12]": 5.13}, "highest_hop": 2, "migration_barrier_eV": {"r²SCAN+rVV10": 2.36, "rev-vdW-DF2": 2.07, "RPBE+D4": 1.94}}}, {"defect": "Si as an interstitial, or on a site beside an interstitial Mo atom", "searched": {"PET-MAD": {"starts": 322, "forms": 124, "paths": 960}, "r²SCAN+rVV10": {"forms": 31, "paths": 16, "further_tops_looked_at": 47}}, "forms": [{"form": "A", "Si": {"height_A": -1.95, "neighbours_A": {"Mo": [2.19, 2.34, 2.36, 2.66, 2.69, 2.71, 2.73, 2.73, 2.76]}, "next_atom_beyond_those_A": 3.17, "Voronoi_volume_A3": 12.9, "from_the_nearest_Mo_site_A": 0.7, "Bader_charge_e": 0.07}, "Mo_atom_farthest_off_a_site": {"height_A": 0.24, "neighbours_A": {"C": [2.19, 2.19, 2.2, 2.22, 2.22, 2.25], "Si": [2.19]}, "next_atom_beyond_those_A": 2.97, "Voronoi_volume_A3": 13.1, "from_the_nearest_Mo_site_A": 1.49}, "Si_to_that_A": 2.19, "host_atoms_well_off_their_sites": 1, "over_the_lowest_form_eV": {"r²SCAN+rVV10": 0.0}}, {"form": "B", "Si": {"height_A": -1.61, "neighbours_A": {"Mo": [2.28, 2.35, 2.44, 2.65, 2.66, 2.67, 2.72, 2.74]}, "next_atom_beyond_those_A": 3.15, "Voronoi_volume_A3": 14.0, "from_the_nearest_Mo_site_A": 0.7, "Bader_charge_e": -0.24}, "Mo_atom_farthest_off_a_site": {"height_A": -0.09, "neighbours_A": {"C": [2.17, 2.26, 2.3], "Si": [2.28], "Mo": [2.31]}, "next_atom_beyond_those_A": 2.54, "Voronoi_volume_A3": 12.8, "from_the_nearest_Mo_site_A": 1.58}, "Si_to_that_A": 2.28, "host_atoms_well_off_their_sites": 1, "over_the_lowest_form_eV": {"r²SCAN+rVV10": 0.61}}, {"form": "C", "Si": {"height_A": -1.59, "neighbours_A": {"Mo": [2.3, 2.37, 2.43, 2.65, 2.67, 2.7, 2.72, 2.74]}, "next_atom_beyond_those_A": 3.11, "Voronoi_volume_A3": 14.3, "from_the_nearest_Mo_site_A": 0.61, "Bader_charge_e": -0.34}, "Mo_atom_farthest_off_a_site": {"height_A": -0.08, "neighbours_A": {"C": [2.21, 2.24, 2.34, 2.4, 2.41, 2.42], "Si": [2.3], "Mo": [2.3]}, "next_atom_beyond_those_A": 2.75, "Voronoi_volume_A3": 12.6, "from_the_nearest_Mo_site_A": 1.71}, "Si_to_that_A": 2.3, "host_atoms_well_off_their_sites": 1, "over_the_lowest_form_eV": {"r²SCAN+rVV10": 1.22}}], "lowest_form_over_the_lowest_state_of_Si_here_eV": {"r²SCAN+rVV10": 2.4, "rev-vdW-DF2": 2.28, "RPBE+D4": 2.31}, "main_hops": [{"hop": 1, "between_forms": ["C", "B"], "atoms_that_move_A": [["Si", 2.76], ["Mo", 1.74], ["Mo", 1.69]], "Si_at_the_top": {"height_A": -1.76, "neighbours_A": {"Mo": [2.3, 2.31, 2.36, 2.37, 2.56, 2.57]}, "next_atom_beyond_those_A": 2.95, "Voronoi_volume_A3": 13.7, "Bader_charge_e": -0.04}, "top_over_its_two_ends_eV": {"r²SCAN+rVV10": [0.85, 1.46]}, "top_over_the_lowest_form_eV": {"r²SCAN+rVV10": 2.07}}], "lowest_route_along_[-111]": {"hops_in_a_repeat": 14, "repeat_A": {"[-111]": 1.81, "[1-12]": 10.27}, "highest_hop": 1, "migration_barrier_eV": {"r²SCAN+rVV10": 2.07, "rev-vdW-DF2": 1.94, "RPBE+D4": 2.11}}, "lowest_route_along_[1-12]": {"hops_in_a_repeat": 14, "repeat_A": {"[-111]": 1.81, "[1-12]": 10.27}, "highest_hop": 1, "migration_barrier_eV": {"r²SCAN+rVV10": 2.07, "rev-vdW-DF2": 1.94, "RPBE+D4": 2.11}}}], "result": {"in the perfect crystal": {"carried_in_r²SCAN+rVV10_by": "Si in place of Mo, with one Mo vacancy", "activation_energy_eV": {"r²SCAN+rVV10": 4.39, "rev-vdW-DF2": 3.91, "RPBE+D4": 4.4}}, "along [-111]": {"carried_in_r²SCAN+rVV10_by": "Si in place of Mo, with one Mo vacancy", "activation_energy_eV": {"r²SCAN+rVV10": 3.39, "rev-vdW-DF2": 3.07, "RPBE+D4": 3.49}}, "along [1-12]": {"carried_in_r²SCAN+rVV10_by": "Si in place of Mo, with one Mo vacancy", "activation_energy_eV": {"r²SCAN+rVV10": 3.39, "rev-vdW-DF2": 3.07, "RPBE+D4": 3.49}}, "segregation_energy_eV_negative_if_bound": {"r²SCAN+rVV10": -1.11, "rev-vdW-DF2": -1.05, "RPBE+D4": -0.91}, "easiest_top_over_the_lowest_state_in_the_perfect_crystal_eV": {"r²SCAN+rVV10": 2.28, "rev-vdW-DF2": 2.03, "RPBE+D4": 2.58}, "easiest_direction_less_the_perfect_crystal_eV": {"r²SCAN+rVV10": -1.0, "rev-vdW-DF2": -0.84, "RPBE+D4": -0.92}, "agreement": "The methods agree on the sign. In r²SCAN+rVV10, rev-vdW-DF2 and RPBE+D4 the activation energy is lower along the interface. They span 0.16 eV, or 16% of the largest.", "with_the_segregation_energy_counted": {"about": "That difference plus the segregation energy is the change in the activation energy of the flux of Si, while it's dilute and in equilibrium with the perfect crystal. A strongly bound one soon fills its sites, and then gains less.", "easiest_direction_less_the_perfect_crystal_eV": {"r²SCAN+rVV10": -2.11, "rev-vdW-DF2": -1.88, "RPBE+D4": -1.83}, "agreement": "The methods agree on the sign. In r²SCAN+rVV10, rev-vdW-DF2 and RPBE+D4 that flux has a lower activation energy along the interface. They span 0.28 eV, or 13% of the largest."}, "log10_rates": {"about": "The common logarithm of (kT/h) exp(−E/kT), per second, with that activation energy as E. The prefactor is assumed, and entropies and correlation are left out, so it may be off by a few powers of ten.", "at_100_C": {"easiest direction": {"r²SCAN+rVV10": -32.9, "rev-vdW-DF2": -28.6, "RPBE+D4": -34.2, "spread": 5.6}, "perfect crystal": {"r²SCAN+rVV10": -46.4, "rev-vdW-DF2": -39.9, "RPBE+D4": -46.5, "spread": 6.6}}, "at_400_C": {"easiest direction": {"r²SCAN+rVV10": -12.2, "rev-vdW-DF2": -9.8, "RPBE+D4": -13.0, "spread": 3.2}, "perfect crystal": {"r²SCAN+rVV10": -19.7, "rev-vdW-DF2": -16.1, "RPBE+D4": -19.8, "spread": 3.7}}}}, "structures": {"of": "Si in place of Mo, with one Mo vacancy, at the interface, relaxed in r²SCAN+rVV10", "cell_A": [[1.8149, 10.2666, 0.0], [-9.9819, 5.1333, 0.0], [1.5356, -0.8638, 19.158]], "interface_at_z_A": 9.58, "symbols": "C C C C C C C C C C C C C C C C C C C C C C C C C C C C C C C C C C C C C C C C C C C C Mo Mo Mo Mo Mo Mo Mo Mo Mo Mo Mo Mo Mo Mo Mo Mo C C C C C C C C C C C C C C C C C C C C C C C C C C C C C C C C C C C C C C C C C C C C Mo Mo Mo Mo Mo Mo Mo Mo Mo Mo Mo Mo Mo Mo Mo Mo Mo Mo Mo Mo Mo Mo Mo Mo Mo Mo Mo Mo Mo Mo Mo Mo Mo Mo Mo Mo Mo Mo Mo Mo Mo Mo Mo Mo Mo Mo Mo Mo Mo Mo Mo Mo Mo Mo Mo Mo Mo Mo Mo Mo Mo Mo Mo Mo Mo Mo Mo Mo Mo Mo Mo Mo Mo Mo Mo Mo Mo Mo Si", "lowest_form_A": [[-6.44, 11.73, 13.68], [-5.47, 10.73, 13.52], [-4.09, 11.02, 13.56], [-3.12, 10.02, 13.72], [-1.77, 10.31, 14.09], [-0.78, 9.33, 14.22], [0.62, 9.62, 14.3], [1.61, 8.63, 14.22], [-5.86, 9.4, 13.68], [-4.89, 8.4, 13.66], [-3.52, 8.69, 13.7], [-2.56, 7.7, 13.98], [-1.18, 7.99, 14.18], [-0.19, 7.0, 14.26], [1.21, 7.29, 14.19], [2.19, 6.3, 14.02], [-7.6, 7.77, 14.23], [-6.64, 6.76, 14.11], [-5.28, 7.09, 13.94], [-4.32, 6.07, 14.05], [-2.96, 6.37, 14.09], [-1.99, 5.36, 14.28], [-0.59, 5.66, 14.36], [0.4, 4.66, 14.29], [1.79, 4.97, 14.17], [-7.2, 9.11, 14.05], [-7.05, 5.42, 14.1], [-6.09, 4.4, 14.0], [-4.73, 4.73, 14.13], [-3.77, 3.72, 14.28], [-2.39, 4.03, 14.28], [-1.4, 3.03, 14.4], [0.0, 3.32, 14.39], [1.0, 2.32, 14.28], [-4.66, 13.35, 13.74], [-3.7, 12.34, 13.77], [-4.17, 2.38, 14.13], [-1.37, 11.65, 14.26], [-1.8, 1.7, 14.33], [-0.8, 0.7, 14.41], [0.6, 0.99, 14.32], [-8.41, 5.11, 14.13], [-6.99, 14.05, 14.03], [-6.04, 13.06, 13.74], [-5.23, 4.49, 16.46], [-6.16, 7.08, 16.45], [-1.6, 1.9, 16.57], [-2.49, 4.47, 16.54], [-3.43, 7.04, 16.46], [-4.33, 9.64, 16.54], [-5.24, 12.2, 16.53], [-7.96, 4.52, 16.47], [1.08, 1.96, 16.54], [0.21, 4.52, 16.55], [-0.71, 7.07, 16.53], [-1.64, 9.65, 16.5], [-2.53, 12.22, 16.48], [-7.04, 9.61, 16.46], [2.04, 7.05, 16.48], [1.11, 9.61, 16.55], [-7.09, 12.65, 10.71], [-7.5, 11.34, 10.83], [-4.72, 11.96, 10.51], [-5.12, 10.63, 10.44], [-2.34, 11.28, 10.52], [-2.74, 9.93, 10.48], [0.01, 10.56, 10.37], [-0.39, 9.25, 10.68], [-6.52, 10.34, 10.59], [-6.9, 9.01, 10.69], [-4.12, 9.63, 10.56], [-4.5, 8.3, 10.55], [-1.76, 8.93, 10.71], [-2.16, 7.6, 10.93], [0.56, 8.24, 10.93], [0.17, 6.92, 11.16], [-8.26, 8.71, 10.91], [1.32, 2.24, 10.71], [-5.9, 8.01, 10.51], [-6.29, 6.67, 10.59], [-3.52, 7.3, 10.79], [-3.92, 5.97, 10.8], [-1.2, 6.6, 11.2], [-1.59, 5.26, 11.24], [1.14, 5.9, 11.14], [0.76, 4.56, 11.19], [-7.68, 6.38, 10.56], [-8.08, 5.03, 10.54], [-5.29, 5.67, 10.57], [-5.71, 4.33, 10.59], [-2.94, 4.96, 10.96], [-3.34, 3.66, 10.72], [-0.62, 4.24, 11.17], [-1.01, 2.98, 10.72], [-7.11, 4.03, 10.55], [-5.72, 12.96, 10.48], [-4.73, 3.34, 10.59], [-3.32, 12.27, 10.52], [-2.37, 2.66, 10.56], [-0.98, 11.6, 10.3], [-0.03, 1.96, 10.49], [-0.44, 0.62, 10.41], [2.33, 9.85, 10.55], [1.93, 8.54, 10.79], [-6.18, 3.22, 18.65], [-7.07, 5.78, 18.64], [-0.74, 10.91, 18.69], [-3.46, 3.22, 18.68], [-4.35, 5.79, 18.64], [-5.24, 8.36, 18.64], [-6.16, 10.93, 18.65], [2.91, 8.36, 18.67], [0.19, 0.65, 18.71], [-0.72, 3.22, 18.73], [-1.63, 5.79, 18.7], [-2.53, 8.34, 18.67], [-3.45, 10.91, 18.66], [2.03, 3.23, 18.67], [1.12, 5.8, 18.67], [0.19, 8.35, 18.68], [-6.8, 13.08, 1.73], [-9.53, 5.37, 1.74], [-3.18, 10.5, 1.75], [-4.09, 13.07, 1.75], [-6.81, 5.38, 1.73], [-7.72, 7.94, 1.73], [-8.62, 10.51, 1.74], [0.45, 7.94, 1.75], [-0.46, 10.51, 1.75], [-3.18, 2.8, 1.76], [-4.1, 5.38, 1.75], [-4.99, 7.94, 1.74], [-5.9, 10.5, 1.73], [-0.45, 2.8, 1.75], [-1.35, 5.36, 1.75], [-2.26, 7.93, 1.74], [-7.73, 11.8, 3.94], [1.34, 9.23, 3.97], [-4.1, 9.22, 3.96], [-5.02, 11.8, 3.96], [-7.75, 4.1, 3.98], [-8.64, 6.65, 3.96], [0.43, 4.08, 3.95], [-0.48, 6.66, 3.97], [-1.37, 9.23, 3.99], [-2.29, 11.79, 3.98], [-5.01, 4.09, 3.97], [-5.93, 6.66, 3.98], [-6.82, 9.22, 3.95], [-1.38, 1.52, 3.98], [-2.3, 4.09, 3.96], [-3.19, 6.65, 3.97], [1.37, 5.42, 6.11], [0.4, 7.95, 6.2], [-5.04, 7.93, 6.17], [-5.93, 10.52, 6.16], [-6.88, 13.1, 6.19], [0.37, 0.26, 6.25], [-0.51, 2.8, 6.17], [-1.37, 5.36, 6.2], [-2.33, 7.93, 6.2], [-3.21, 10.51, 6.17], [-4.11, 13.1, 6.17], [-6.87, 5.38, 6.19], [-7.78, 7.96, 6.2], [-0.48, 10.48, 6.24], [-3.17, 2.8, 6.23], [-4.11, 5.37, 6.2], [-0.5, 6.62, 8.27], [-5.98, 6.68, 8.32], [-6.88, 9.25, 8.34], [-7.78, 11.78, 8.35], [1.22, 9.2, 8.54], [-2.3, 4.06, 8.48], [-3.2, 6.58, 8.38], [-4.18, 9.23, 8.34], [-5.05, 11.84, 8.29], [-7.78, 4.14, 8.32], [-8.7, 6.83, 8.4], [-1.48, 9.15, 8.34], [-2.34, 11.76, 8.32], [-5.03, 4.08, 8.32], [0.42, 4.19, 8.09]], "top_of_the_easiest_route_A": [[-6.44, 11.73, 13.68], [-5.47, 10.73, 13.52], [-4.09, 11.02, 13.56], [-3.12, 10.02, 13.72], [-1.77, 10.31, 14.09], [-0.78, 9.33, 14.22], [0.62, 9.62, 14.3], [1.61, 8.63, 14.22], [-5.86, 9.4, 13.68], [-4.89, 8.4, 13.66], [-3.52, 8.69, 13.7], [-2.56, 7.7, 13.98], [-1.18, 7.99, 14.18], [-0.19, 7.0, 14.26], [1.21, 7.29, 14.19], [2.19, 6.3, 14.02], [-7.6, 7.77, 14.23], [-6.64, 6.76, 14.11], [-5.28, 7.09, 13.94], [-4.32, 6.07, 14.05], [-2.96, 6.37, 14.09], [-1.99, 5.36, 14.28], [-0.59, 5.66, 14.36], [0.4, 4.66, 14.29], [1.79, 4.97, 14.17], [-7.2, 9.11, 14.05], [-7.05, 5.42, 14.1], [-6.09, 4.4, 14.0], [-4.73, 4.73, 14.13], [-3.77, 3.72, 14.28], [-2.39, 4.03, 14.28], [-1.4, 3.03, 14.4], [0.0, 3.32, 14.39], [1.0, 2.32, 14.28], [-4.66, 13.35, 13.74], [-3.7, 12.34, 13.77], [-4.17, 2.38, 14.13], [-1.37, 11.65, 14.26], [-1.8, 1.7, 14.33], [-0.8, 0.7, 14.41], [0.6, 0.99, 14.32], [-8.41, 5.11, 14.13], [-6.99, 14.05, 14.03], [-6.04, 13.06, 13.74], [-5.23, 4.49, 16.46], [-6.16, 7.08, 16.45], [-1.6, 1.9, 16.57], [-2.49, 4.47, 16.54], [-3.43, 7.04, 16.46], [-4.33, 9.64, 16.54], [-5.24, 12.2, 16.53], [-7.96, 4.52, 16.47], [1.08, 1.96, 16.54], [0.21, 4.52, 16.55], [-0.71, 7.07, 16.53], [-1.64, 9.65, 16.5], [-2.53, 12.22, 16.48], [-7.04, 9.61, 16.46], [2.04, 7.05, 16.48], [1.11, 9.61, 16.55], [-7.08, 12.66, 10.57], [-7.48, 11.34, 10.66], [-4.7, 11.96, 10.49], [-5.1, 10.62, 10.39], [-2.31, 11.28, 10.68], [-2.72, 9.94, 10.49], [-0.0, 10.58, 11.11], [-0.38, 9.27, 10.74], [-6.51, 10.33, 10.48], [-6.91, 9.0, 10.64], [-4.11, 9.62, 10.5], [-4.5, 8.29, 10.48], [-1.74, 8.93, 10.6], [-2.14, 7.58, 10.65], [0.57, 8.24, 10.72], [0.17, 6.89, 10.8], [-8.26, 8.71, 11.01], [1.32, 2.24, 11.03], [-5.91, 8.0, 10.48], [-6.3, 6.67, 10.62], [-3.52, 7.28, 10.66], [-3.91, 5.96, 10.76], [-1.18, 6.57, 10.87], [-1.58, 5.26, 11.15], [1.14, 5.89, 10.92], [0.77, 4.58, 11.18], [-7.7, 6.38, 10.74], [-8.1, 5.04, 10.69], [-5.3, 5.67, 10.62], [-5.7, 4.33, 10.62], [-2.95, 4.95, 11.04], [-3.36, 3.63, 11.08], [-0.61, 4.27, 11.34], [-1.01, 2.94, 11.41], [-7.11, 4.04, 10.56], [-5.7, 12.97, 10.44], [-4.72, 3.34, 10.74], [-3.3, 12.27, 10.58], [-2.4, 2.63, 11.29], [-0.97, 11.57, 11.09], [-0.04, 1.93, 11.28], [-0.45, 0.6, 11.17], [2.32, 9.88, 10.85], [1.93, 8.55, 10.74], [-6.17, 3.22, 18.65], [-7.06, 5.78, 18.64], [-0.73, 10.9, 18.69], [-3.45, 3.21, 18.68], [-4.34, 5.79, 18.64], [-5.24, 8.35, 18.64], [-6.15, 10.93, 18.65], [2.91, 8.36, 18.67], [0.2, 0.65, 18.72], [-0.71, 3.22, 18.72], [-1.62, 5.79, 18.7], [-2.52, 8.34, 18.67], [-3.44, 10.9, 18.66], [2.04, 3.22, 18.67], [1.13, 5.79, 18.68], [0.2, 8.35, 18.68], [-6.8, 13.06, 1.72], [-9.52, 5.36, 1.74], [-3.16, 10.5, 1.74], [-4.08, 13.06, 1.73], [-6.81, 5.37, 1.73], [-7.7, 7.93, 1.72], [-8.61, 10.49, 1.75], [0.47, 7.93, 1.75], [-0.44, 10.51, 1.77], [-3.16, 2.8, 1.76], [-4.08, 5.37, 1.75], [-4.98, 7.93, 1.73], [-5.89, 10.49, 1.73], [-0.44, 2.79, 1.75], [-1.35, 5.36, 1.75], [-2.25, 7.93, 1.74], [-7.72, 11.8, 3.94], [1.36, 9.21, 3.95], [-4.08, 9.21, 3.96], [-5.0, 11.79, 3.95], [-7.71, 4.08, 3.95], [-8.64, 6.65, 3.97], [0.45, 4.07, 3.95], [-0.46, 6.65, 3.96], [-1.36, 9.2, 3.96], [-2.27, 11.79, 3.96], [-5.0, 4.09, 3.95], [-5.92, 6.66, 3.96], [-6.81, 9.21, 3.94], [-1.34, 1.54, 4.02], [-2.26, 4.08, 3.98], [-3.17, 6.64, 3.98], [1.35, 5.38, 6.12], [0.45, 7.92, 6.22], [-5.03, 7.93, 6.16], [-5.91, 10.5, 6.13], [-6.83, 13.08, 6.16], [0.45, 0.2, 6.2], [-1.36, 5.3, 6.22], [-2.27, 7.9, 6.21], [-3.18, 10.51, 6.15], [-4.09, 13.09, 6.16], [-6.83, 5.37, 6.17], [-7.82, 7.92, 6.18], [-0.47, 10.45, 6.12], [-3.2, 2.82, 6.18], [-4.11, 5.38, 6.18], [-0.46, 6.58, 8.37], [-5.95, 6.68, 8.33], [-6.88, 9.21, 8.3], [-7.72, 11.72, 8.32], [1.29, 9.19, 8.45], [-1.25, 1.85, 7.75], [-2.29, 4.21, 8.41], [-3.17, 6.69, 8.38], [-4.13, 9.28, 8.28], [-5.01, 11.83, 8.27], [-7.74, 4.1, 8.32], [-8.61, 6.7, 8.36], [-1.34, 9.28, 8.35], [-2.24, 11.79, 8.32], [-4.99, 4.09, 8.33], [0.35, 3.99, 7.99]]}, "notes_on_the_results": {"doubts": ["For Si on a site, at the interface: in RPBE+D4, the program warns that its dispersion energy in the cell without the defect may not compare with other structures'.", "For Si on a site, at the interface: in RPBE+D4, the program warns that its dispersion energy at its lowest form may not compare with other structures'.", "For Si in place of Mo, with one Mo vacancy, at the interface: in RPBE+D4, the program warns that its dispersion energy in the cell without the defect may not compare with other structures'.", "For Si in place of Mo, with one Mo vacancy, at the interface: in RPBE+D4, the program warns that its dispersion energy at its lowest form may not compare with other structures'.", "For Si in place of Mo, with one Mo vacancy, at the interface: in RPBE+D4, the program warns that its dispersion energy at its highest point along [-111] may not compare with other structures'.", "For Si in place of Mo, with one Mo vacancy, at the interface: in RPBE+D4, the program warns that its dispersion energy at its highest point along [1-12] may not compare with other structures'.", "For Si as an interstitial, or on a site beside an interstitial Mo atom, at the interface: in RPBE+D4, the program warns that its dispersion energy in the cell without the defect may not compare with other structures'.", "For Si as an interstitial, or on a site beside an interstitial Mo atom, at the interface: in RPBE+D4, the program warns that its dispersion energy at its lowest form may not compare with other structures'.", "For Si as an interstitial, or on a site beside an interstitial Mo atom, at the interface: in RPBE+D4, the program warns that its dispersion energy at its highest point along [-111] may not compare with other structures'.", "For Si as an interstitial, or on a site beside an interstitial Mo atom, at the interface: in RPBE+D4, the program warns that its dispersion energy at its highest point along [1-12] may not compare with other structures'.", "For Si in place of Mo, with one Mo vacancy, in the perfect crystal: in RPBE+D4, the program warns that its dispersion energy at its highest point in any direction may not compare with other structures'."]}, "run_times": ["r²SCAN+rVV10 stresses of the perfect crystal, for its lattice, in the DFT code (1 atoms): 11 s on 16 vCPUs (AMD EPYC).", "search for forms and paths on the learned potential PET-MAD, 33 runs (127 to 185 atoms): 3 to 5,004 s each on 8 vCPUs (AMD EPYC, AMD EPYC 9755, Intel Xeon).", "search for forms and paths on the learned potential PET-MAD, 2 runs (183 to 185 atoms): 4,427 to 13,151 s each on 16 vCPUs (AMD EPYC, Intel Xeon).", "force constants on the learned potential PET-MAD, from which DFT's optimiser starts, 29 runs (183 to 185 atoms): 46 to 873 s each on 8 vCPUs (AMD EPYC, AMD EPYC 9755, Intel Xeon).", "r²SCAN+rVV10 relaxations of forms, paths and saddles in the DFT code, 38 runs (183 to 185 atoms): 20 to 540 s each on one H100.", "r²SCAN+rVV10 single point, with a search for lower electronic states, in the DFT code, 18 runs (127 to 185 atoms): 32 to 56 s each on one H100.", "rev-vdW-DF2 stresses of the perfect crystal, for its lattice, in the DFT code (1 atoms): 12 s on 16 vCPUs (AMD EPYC).", "rev-vdW-DF2 single point, with a search for lower electronic states, in the DFT code, 11 runs (127 to 185 atoms): 15 to 26 s each on one H100.", "RPBE+D4 stresses of the perfect crystal, for its lattice, in the DFT code (1 atoms): 9 s on 16 vCPUs (AMD EPYC).", "RPBE+D4 single point, with a search for lower electronic states, in the DFT code, 11 runs (127 to 185 atoms): 20 to 30 s each on one H100.", "r²SCAN+rVV10 relaxations of forms, paths and saddles in the DFT code, 5 runs (127 to 128 atoms): 400 to 1,173 s each on 8 vCPUs (AMD EPYC 9755).", "r²SCAN+rVV10 single point, with a search for lower electronic states, in the DFT code (128 atoms): 28 s on one H200.", "rev-vdW-DF2 single point, with a search for lower electronic states, in the DFT code (128 atoms): 14 s on one H200.", "RPBE+D4 single point, with a search for lower electronic states, in the DFT code (128 atoms): 29 s on one H200."]}